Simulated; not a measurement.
{"material": "amorphous La₃₉Ti₃₇Si₂₄ oxide", "nominal_atomic_percent": {"La": 13.9, "O": 64.35, "Si": 8.56, "Ti": 13.19}, "how_its_cells_were_made": "The learned potential PET-MAD-S 1.6 cooled 6 melts of about 100 atoms (starting temperature 3900 to 4300 K) at 85 to 94 K/ps, with its pressure corrected to DFT's, to 45% of their starting temperature, and then to 300 K in a few ps. VASP, in r²SCAN+rVV10 without spin, then relaxed each glass's atoms and volume at 0 K. Springs kept the hot anions from pairing. So fast a quench leaves more disorder than a real glass has, and the composition may really crystallise or unmix.", "cell": "Number 3 of 6. One cell's values scatter about the glass's.", "atoms_in_the_cell": {"La": 14, "O": 65, "Si": 9, "Ti": 13}, "structure": {"method": "A learned potential's quench, last relaxed in r²SCAN+rVV10 by our DFT code.", "cubic_cell_side_angstrom": 11.048, "positions_angstrom": {"La": [[1.6, 0.12, 7.84], [6.93, 1.13, 4.17], [1.79, 5.53, 0.95], [7.66, 0.04, 0.62], [0.87, 3.23, 4.89], [5.68, 2.19, 8.36], [10.27, 2.58, 9.83], [2.37, 7.23, 4.4], [3.34, 9.23, 1.01], [7.88, 3.71, 1.52], [4.8, 5.62, 9.7], [4.35, 2.74, 1.62], [7.25, 7.22, 6.42], [8.47, 7.03, 0.25]], "O": [[6.16, 10.16, 5.89], [10.09, 4.99, 1.51], [8.29, 9.33, 7.36], [7.83, 3.47, 7.88], [8.41, 10.92, 2.89], [7.15, 6.08, 8.66], [5.76, 7.14, 3.6], [0.78, 6.49, 2.85], [9.55, 2.6, 5.68], [0.7, 5.73, 5.84], [6.39, 5.22, 5.7], [10.93, 9.32, 7.85], [1.98, 0.77, 5.39], [8.98, 4.74, 10.05], [1.77, 3.48, 2.72], [3.23, 5.44, 5.6], [3.69, 6.62, 7.81], [10.66, 9.4, 3.87], [1.63, 3.22, 0.23], [6.46, 3.93, 9.97], [9.79, 7.54, 5.76], [4.03, 2.61, 10.16], [2.73, 9.0, 8.25], [9.69, 10.8, 9.96], [2.95, 9.66, 3.7], [10.27, 11.05, 5.75], [5.44, 8.49, 8.01], [8.92, 5.33, 6.44], [3.84, 1.06, 7.15], [3.44, 7.07, 2.26], [5.0, 7.85, 10.64], [5.57, 9.72, 3.23], [4.06, 4.96, 0.83], [7.8, 8.62, 4.25], [9.96, 5.25, 4.16], [10.3, 7.98, 9.89], [1.61, 1.94, 9.15], [11.04, 1.17, 0.67], [3.46, 2.92, 5.09], [7.97, 0.79, 6.64], [6.43, 1.78, 1.96], [2.04, 7.49, 10.71], [0.53, 1.15, 3.35], [9.31, 7.23, 2.5], [1.16, 10.0, 1.93], [1.08, 6.58, 8.25], [5.27, 10.43, 10.94], [7.7, 8.92, 10.01], [4.98, 4.47, 3.27], [7.79, 3.38, 3.99], [2.48, 4.6, 9.33], [1.28, 9.22, 5.61], [7.27, 8.62, 1.72], [9.66, 9.44, 1.11], [1.33, 9.99, 10.22], [6.47, 10.9, 8.55], [6.64, 5.73, 1.24], [4.0, 8.47, 5.89], [4.47, 4.12, 7.5], [6.15, 2.72, 5.92], [10.38, 1.35, 7.89], [1.54, 3.63, 7.05], [2.84, 1.02, 1.68], [8.47, 2.09, 0.06], [4.49, 0.67, 4.57]], "Si": [[10.17, 5.96, 5.65], [2.5, 3.05, 9.88], [7.69, 4.58, 9.07], [3.47, 1.41, 5.62], [6.6, 8.42, 3.17], [7.14, 10.49, 7.14], [9.56, 1.24, 6.53], [10.29, 6.0, 2.75], [3.92, 8.17, 7.51]], "Ti": [[1.15, 8.04, 9.24], [2.17, 5.23, 7.38], [0.1, 10.41, 0.42], [5.85, 9.18, 9.78], [9.39, 9.33, 9.05], [7.71, 3.83, 5.74], [9.13, 9.23, 2.88], [1.33, 1.93, 1.81], [10.61, 9.23, 5.97], [1.16, 10.52, 3.8], [5.06, 5.9, 2.25], [4.7, 4.28, 5.74], [4.52, 9.88, 4.7]]}}, "density": {"method": "The volume that VASP's r²SCAN+rVV10 gave after the learned potential's quench.", "known_error": "It was 4% from the measured density (root mean square) in 45 oxide glasses and dense films.", "g_per_cm3": 4.75}, "thermal_conductivity": {"method": "Calculated by the harmonic theory of Allen and Feldman, in r²SCAN+rVV10 without spin, by our plane-wave PAW DFT code. That relaxed the cell's atoms again at its volume, to 0.003 eV/Å, and found its force constants by perturbation theory, at 500 eV and Γ. They were interpolated to 4×4×4 wavevectors, with the long-ranged forces of the Born charges. A mode's diffusivity sums its couplings to the others by the heat flux, and we gave that sum's delta function a Gaussian's standard deviation of 1.1 meV, which is four spacings of the lower half of the modes. The modes have Bose–Einstein statistics, and the structure is frozen at every temperature. Anharmonicity, the long free paths of sound waves, any electrons' heat and a film's interfaces are left out.", "known_error": "It usually reads low, and it failed its check on films. For about 55 bulk oxide glasses at room temperature, it gave a median 0.8 of the measured value, and 0.65 to 1.1 for eight in ten. About a quarter of those were measured as diffusivities, which we multiplied by our own heat capacities. For 19 oxide and nitride films the median was 0.8 too, but that range was 0.5 to 1.6, and it predicted the changes between one laboratory's films no better than assuming none. In–Zn and In–Ga–Zn oxides read 0.45 to 0.75, and no oxide of Hf or Zr could be checked. Other temperatures are nearly unchecked, and the cold values can be much lower still, as Si₃N₄'s was at 100 K.", "cautions": ["Some of these results are doubtful; see the notes after them."], "at_300_k_w_per_m_k": 0.781, "along_x_y_and_z_at_300_k_w_per_m_k": [0.815, 0.775, 0.754], "by_temperature_w_per_m_k": {"100 K": 0.401, "150 K": 0.55, "200 K": 0.655, "250 K": 0.729, "300 K": 0.781, "400 K": 0.848, "500 K": 0.886, "600 K": 0.909}, "notes_on_the_results": {"cautions": ["In this cell, some interpolated modes away from Γ are imaginary, and are left out."]}}, "dielectric_response": {"method": "Perturbation theory in r²SCAN+rVV10 by our DFT code, on a shifted 2×2×2 mesh, with the ions' part from the harmonic modes at Γ. One soft mode can dominate that part in a cell.", "known_error": "These weren't themselves checked against measurements. In 356 oxide cells both constants were a median 2% above those of a method in VASP, whose static constant erred by about 25% against measured oxides. That one was 1.6 to 1.8 times too high for five of nine films with much La or Zr, and only 0.4 to 0.6 of the four highest measured constants, those of Nb₂O₅, SrTa₂O₆, LaLuO₃ and a bismuth borate.", "electronic_dielectric_constant": 4.06, "static_dielectric_constant": 20.8, "mean_born_charges_e": {"La": 4.23, "O": -2.3, "Si": 3.35, "Ti": 4.62}}, "run_times": ["r²SCAN+rVV10 relaxation, perturbation theory with a field and Allen–Feldman sums in our DFT code (101 atoms): 613 s on 16 vCPUs (AMD EPYC)."]}